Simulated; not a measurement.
{"property": "capture of carriers at a defect's level", "host": "β-Si₃N₄", "formula": "Si3N4", "space_group": "P6_3/m", "defect": "Y on a site of Si", "symbol": "Y_Si", "level": "(-2/-3)", "series": ["Capture at the levels of Y_Si in β-Si₃N₄", "Capture at the (-2/-3) level of Y_Si in β-Si₃N₄, alone and with a neighbouring defect", "Capture at the (-2/-3) level of defects on a site of Si in β-Si₃N₄", "Capture at the (-2/-3) level of Y on a cation's site, in several hosts"], "method": "Every value is calculated by DFT, and not measured, in our plane-wave PAW DFT code. Each is under its method's name: the screened hybrid HSE06; DD-r²SCAN, which is r²SCAN with a share of 1/ε∞ = 0.248 of unscreened exact exchange; the middle-range hybrid HISS; or plain r²SCAN, whose gap is too narrow. The cell has 168 sites, on r²SCAN's lattice, with one mean-value k-point and smooth cutoffs centred on 480 eV (HSE06 and HISS) and 510 eV (DD-r²SCAN and r²SCAN). Each charge's start came from a search of many sites, shapes and spins in r²SCAN and HSE06. HSE06 relaxed those starts. To find two states that a downhill path joins, one charge's structure is then given the other charge and relaxed. Each method relaxed both states at those spins, and followed each along the line through the minima, with closed shells kept unpolarised. Lower electronic states were searched for at both minima's structures, and not at the other points. The points take a looser SCF tolerance than the default, which moved a test's energy by under 0.2 meV. Where the carrier leaves its orbital on the defect, the difference of the two curves is extended as a straight line. Levels have Kumagai and Oba's correction (Phys. Rev. B 89, 195205), and count from that method's own band edges. The ions beyond the cell are added, as a second vibration that a point charge displaces, to the relaxation energies, Huang–Rhys factors, light, barriers and cross-sections. Cross-sections follow Alkauskas, Yan and Van de Walle (Phys. Rev. B 90, 075202), on each method's anharmonic curves. All take HSE06's electron–phonon coupling with the bands within 26 meV of the edge, uncorrected for the cell's charge, and a point charge's Sommerfeld factor at HSE06's harmonic mean mass. That analysis is by our own code. There is no spin–orbit coupling, dispersion term, vibrational entropy or narrowing of the gap by vibrations.", "lab_check": {"result": "This kind missed most of the marks that were set before it was compared with measurements. Only its levels passed. The figures are HSE06's, mostly for Si, Ge and GaN, and no gate oxide or silicon nitride was checked.", "levels": "Passed in HSE06 and DD-r²SCAN, and missed in the other two. 55 of 57 were found, and missed by 0.13 eV on average (10% of the gap), and by up to 0.67. DD-r²SCAN's missed by 0.13, HISS's by 0.18 and r²SCAN's by 0.28. Differences within a host missed by 0.14 eV, which is 90% of their mean size, though those over 0.2 eV had the right sign in 93% of pairs. The only three in oxides (Ga₂O₃ and ZnO) were all about 0.4 eV too shallow (34 to 71% of their depth). HSE06's gaps of GaN and AlN are 8% too narrow, and the other hybrids' 5 to 16% too wide. Oxides' gaps may be further off.", "relaxation_energies": "Missed. 20 were too large by 0.17 eV on average (53% of the measured mean), as an offset and not a factor, and the other hybrids' were larger still. In GaN about 0.07 eV of that comes from how the measured ones are defined. Changes within a host were good to 28%, and those over 0.1 eV had the right sign in 96% of pairs. Ten phonon energies were 37% too low, largely as they leave out the ions beyond the cell.", "light": "Missed. All 16 energies were too low, by 0.45 eV on average (17%; DD-r²SCAN's missed by 12% and HISS's by 11%) and by up to 1.3 in ZnO, though changes over 0.2 eV within a host all had the right sign. Ten widths in GaN were within 11% on average, but their order was unreliable.", "cross_sections": "Missed badly. 30 of 44 got a value. The 16 that release under three times their relaxation energy were off by a median factor of 10, and by up to 10⁵. The other 14 were off by a median factor of about 6,000, and by up to 10¹⁰ or more, nearly all too low, as were all 7 at attractive centres.", "barriers": "Missed. The cross-sections' own had a value for only 11, which missed by 0.02 eV on average, or as much as their size. Of the 16 classical barriers on the curves, 8 were under 0.1 eV, and the rest were 0.12 to 2.3 eV. So a high barrier or a small cross-section here doesn't show that the real capture is slow."}, "known_error": "A random sample, of 69 levels of 25 defects, was repeated in HSE06 in a cell about twice as large, at one k-point. In gaps over 2 eV the levels moved by 0.3% of the gap on average, the relaxation energies by 1.5% of their mean and the barriers by 5% of theirs. In narrower gaps those were 1.3%, 7% and 27%, the last mostly in a few cases. Cross-sections typically moved under twofold, but at worst by over 10⁵ (in Ge). By the later, fuller set of those repeats, about one in nine distances between the minima, and one in seven Huang–Rhys factors, moved by 10% or more. Searching 26 crossings in all coordinates changed their barriers by about 20% of their mean, and lowered 5 by over 0.1 eV. In a small cell, VASP's HSE06 repeated 172 sums of the two relaxation energies to 0.3% of their mean in the wider gaps, and to 0.5% in the narrower. In one more it ended in another electronic state, and was 55% higher. A barrier that rests on an extended curve is rough. Searching 47 defects again, with three times the random moves, found a state that was over 0.1 eV lower at 5 of their 154 stable charges (3%), all in oxides.", "definitions": "Q is the mass-weighted distance along the straight line from the higher charge's minimum (x = 0) to the lower's (x = 1). A charge's relaxation energy is its energy at the other's structure above its own minimum. Its phonon energy is from the cell's curvature along Q about that minimum, and its Huang–Rhys factor counts the phonons in its relaxation. A barrier on the curves is the least classical energy at which the two states meet, with the carrier at its band's edge. Tunnelling or a crossing off the line can make a real activation energy far lower, and a repulsive centre's field adds to it. Marcus's is (released − λ)²/4λ, for the mean relaxation energy λ, where the two are within twofold. A capture is inverted if it releases more than the final charge's relaxation energy. Light's energies are vertical ones, between the level and that band's edge. They're given where they lie in the gap and both charges keep the carrier on the defect, and don't show that it glows. A width is at half height, for a Gaussian. It takes one vibration along the line for all those in the cell, and so is narrower than they would give wherever soft and stiff ones both take part. A cross-section is for direct capture by many phonons alone, into one final structure, and is the coefficient over √(3kT/m), with the density-of-states mass. It leaves out capture through excited or hydrogen-like states, other vibrations, Auger capture and light, so a real one can be far larger. The carrier is taken to be in its band, though many oxides trap holes by themselves. A host's atom between the sites, with an empty site beside it, has sometimes just swung aside by about 1 Å, with its bonds whole. A small v is a vacancy.", "notes_with_values_in_HSE06_unless_they_name_another_method": ["Some of these results are doubtful; see the notes after them."], "band_gap_eV": {"HSE06": 5.77, "DD-r²SCAN": 6.95, "HISS": 6.62, "r²SCAN": 4.99}, "level_above_valence_band_eV": {"HSE06": 4.98, "DD-r²SCAN": 5.65, "HISS": 5.59, "r²SCAN": 4.43}, "distance_between_the_minima_u½Å": {"HSE06": 3.97, "DD-r²SCAN": 4.0, "HISS": 4.04, "r²SCAN": 3.87}, "longest_move_of_an_atom_Å": {"HSE06": 0.56, "DD-r²SCAN": 0.56, "HISS": 0.56, "r²SCAN": 0.54}, "part_of_each_relaxation_energy_from_ions_beyond_the_cell_eV": 0.21, "states": [{"charge": -2, "net_spin_μB": 1, "structure_in_HSE06": "One Y lies 0.31 Å from a 4-fold site of Si, with 5 N at 2.11 to 2.68 Å.", "relaxation_energy_eV": {"HSE06": 1.94, "DD-r²SCAN": 2.01, "HISS": 2.05, "r²SCAN": 1.93}, "phonon_energy_meV": {"HSE06": 41, "DD-r²SCAN": 42, "HISS": 42, "r²SCAN": 41}, "Huang_Rhys_factor": {"HSE06": 43.0, "DD-r²SCAN": 45.0, "HISS": 46.0, "r²SCAN": 43.0}}, {"charge": -3, "net_spin_μB": 0, "structure_in_HSE06": "One Y lies 0.51 Å from a 4-fold site of Si, with 5 N at 2.11 to 2.47 Å. Of the host's other atoms, these have drawn together: Si–Si from 3.05 to 2.36 Å and Si–Si from 3.05 to 2.36 Å. Of the host's other atoms, these have drawn apart: Si–N from 1.73 to 2.66 Å.", "relaxation_energy_eV": {"HSE06": 1.68, "DD-r²SCAN": 1.82, "HISS": 1.9, "r²SCAN": 1.57}, "phonon_energy_meV": {"HSE06": 38, "DD-r²SCAN": 39, "HISS": 39, "r²SCAN": 38}, "Huang_Rhys_factor": {"HSE06": 41.0, "DD-r²SCAN": 44.0, "HISS": 45.0, "r²SCAN": 38.0}}], "electron_capture": {"reaction": "Y_Si(-2) + e⁻ → Y_Si(-3)", "centre": "repulsive", "energy_released_eV": {"HSE06": 0.78, "DD-r²SCAN": 1.3, "HISS": 1.03, "r²SCAN": 0.56}, "barrier_on_the_curves_eV": {"DD-r²SCAN": 0.08}, "Marcus's_barrier_eV": {"HSE06": 0.15, "DD-r²SCAN": 0.05, "HISS": 0.11, "r²SCAN": 0.2}, "absorbed_light_that_frees_the_carrier_eV": {"HSE06": 2.72, "DD-r²SCAN": 3.31, "HISS": 3.08, "r²SCAN": 2.49}, "doubts_on_the_cross_section": "A point charge overstates the repulsion of so heavy or weakly screened a carrier.", "direct_multiphonon_cross_section_at_300_K_cm²": {"HSE06": 1.5e-22, "DD-r²SCAN": 2.9e-20, "HISS": 6.6e-22, "r²SCAN": 1.1e-23}, "its_range_among_the_hybrids_in_decades": 2.3, "in_HSE06": {"coupling_eV_per_u½Å": 0.032, "coupling_taken_at": "Y_Si(-3)", "Sommerfeld_factor_at_300_K": 1.1e-05, "coefficient_at_300_K_cm³_per_s": 2e-15, "cross_section_cm²": {"150 K": "under 1e-24", "450 K": 4.9e-21}, "its_activation_energy_near_300_K_eV": 0.25}}, "hole_capture": {"reaction": "Y_Si(-3) + h⁺ → Y_Si(-2)", "centre": "attractive", "energy_released_eV": {"HSE06": 4.98, "DD-r²SCAN": 5.65, "HISS": 5.59, "r²SCAN": 4.43}, "barrier_rests_on_an_extended_curve_in": "DD-r²SCAN, HISS and r²SCAN", "barrier_on_the_curves_eV": {"HSE06": "not found, as too few points count", "DD-r²SCAN": "over 2.5", "HISS": "over 2.5"}, "Marcus's_barrier_eV": {"HSE06": 1.39, "DD-r²SCAN": 1.82, "HISS": 1.66, "r²SCAN": 1.02}, "emitted_light_eV": {"HSE06": 3.04, "DD-r²SCAN": 3.64, "HISS": 3.55, "r²SCAN": 2.49}, "its_width_at_0_K_eV": {"HSE06": 0.6, "DD-r²SCAN": 0.61, "HISS": 0.62, "r²SCAN": 0.61}, "doubts_on_the_cross_section": "An attractive centre often captures much faster through its hydrogen-like states.", "direct_multiphonon_cross_section_at_300_K_cm²": {"DD-r²SCAN": "under 1e-24", "HISS": "under 1e-24", "r²SCAN": "under 1e-24"}, "in_HSE06": {"coupling_eV_per_u½Å": 0.0019, "coupling_taken_at": "Y_Si(-2)", "Sommerfeld_factor_at_300_K": 62.0}}, "agreement_between_methods": {"the_level_lies": {"in the gap's upper half": "HSE06, DD-r²SCAN, HISS and r²SCAN"}, "the_lower_barrier_on_the_curves_is": {"the electron's": "DD-r²SCAN, HISS and r²SCAN"}, "the_electron's_capture_is": {"not inverted": "HSE06, DD-r²SCAN, HISS and r²SCAN"}, "the_hole's_capture_is": {"inverted": "HSE06, DD-r²SCAN, HISS and r²SCAN"}, "range_of_λ_among_the_hybrids_as_percent_of_its_mean": 9}, "atoms_in_HSE06": {"orbital_that_takes_the_carrier": "By Löwdin's projections at x = 0.4 and one k-point, which can make like atoms differ, it has 28% on Si1 (mostly p), 12% on Si2 (mostly p), 11% on Si3 (mostly p), 9% on N7 (mostly p), 9% on N8 (mostly p) and 5% on N9 (mostly p), and 16% on the half of the atoms that is furthest from the defect.", "bonds_and_near_distances_that_change_most_Å_from_-2_to_-3": ["Si1–N5 1.919 → 2.660", "Si1–Si3 2.709 → 2.363", "Si1–Si2 2.700 → 2.357", "N5–Y1 2.685 → 2.466", "N4–Y1 2.167 → 2.267", "N6–Y1 3.280 → 3.186"], "columns": "atom | place at x = 0, in Å from the defect's middle | move to x = 1, in Å | moments at x = 0 and 1, in μB | Bader charges likewise", "nearest_atoms": ["Y1 | 0.00 0.00 0.00 | 0.19 0.02 0.00 | 0.01 0.00 | 2.07 2.10", "N1 | 1.52 -1.46 -0.01 | 0.03 -0.14 0.00 | 0.01 0.00 | -2.30 -2.32", "N2 | -0.33 1.08 1.79 | -0.05 0.00 -0.03 | 0.00 0.00 | -2.30 -2.30", "N3 | -0.32 1.08 -1.79 | -0.05 0.00 0.02 | 0.00 0.00 | -2.30 -2.30", "N4 | -1.82 -1.17 0.00 | 0.07 0.03 -0.01 | 0.00 0.00 | -2.30 -2.31", "N5 | 2.40 1.20 0.00 | -0.13 0.15 0.00 | 0.00 0.00 | -2.36 -2.31", "Si1 | 2.96 -0.63 0.00 | 0.18 -0.53 0.00 | 0.20 0.00 | 2.91 1.91", "N6 | 1.07 -1.07 -2.91 | -0.01 0.01 0.04 | 0.00 0.00 | -2.39 -2.39", "N7 | 3.64 -0.69 1.60 | -0.01 0.02 0.00 | 0.09 0.00 | -2.49 -2.43", "N8 | 3.64 -0.69 -1.61 | -0.01 0.02 0.00 | 0.09 0.00 | -2.49 -2.44", "Si2 | 5.07 -1.61 1.38 | -0.03 -0.03 -0.07 | 0.14 0.00 | 3.10 3.11", "Si3 | 5.07 -1.61 -1.39 | -0.03 -0.03 0.07 | 0.13 0.00 | 3.12 3.12", "N9 | 6.00 -1.13 -0.01 | 0.07 -0.03 0.00 | 0.06 0.00 | -2.47 -2.42"]}, "curves_in_HSE06": {"columns": "x | Q in u½Å | the cell's energy in eV above its own minimum, of Y_Si(-2) | of Y_Si(-3). Brackets mark a point that the curve leaves out, as one charge's electrons are changing their state there or before it, and a dash one that wasn't obtained.", "points": ["-0.63 | -2.49 | 2.676 | (4.651)", "-0.51 | -2.01 | 1.465 | 3.452", "-0.37 | -1.47 | 0.648 | 2.605", "-0.25 | -0.98 | 0.244 | 2.111", "0.00 | 0.00 | 0.000 | 1.478", "0.20 | 0.79 | 0.101 | 1.071", "0.40 | 1.59 | 0.347 | 0.690", "0.60 | 2.38 | 0.697 | 0.349", "0.80 | 3.18 | 1.151 | 0.098", "1.00 | 3.97 | 1.734 | 0.000", "1.24 | 4.94 | 2.667 | 0.181", "1.44 | 5.72 | 3.612 | 0.618", "1.65 | 6.55 | (4.830) | 1.406", "1.87 | 7.43 | (6.309) | 2.592"]}, "host_crystal": {"primitive_cell_Å": ["0.0000 0.0000 -2.9061", "3.8027 -6.5865 0.0000", "-7.6055 0.0000 0.0000"], "supercell_matrix": [[0, 2, 1], [0, 1, -1], [-4, -1, 0]], "nearest_image_Å": 13.2, "means_over_directions_in_r²SCAN": {"optical_permittivity": 4.02, "static_permittivity": 7.75, "mean_longitudinal_optical_phonon_meV": 130}, "masses_of_one_band_and_valley_in_HSE06": {"electron": {"density_of_states": 0.71, "harmonic_mean": 0.47}, "hole": {"density_of_states": 1.0, "harmonic_mean": 0.96}}}, "notes_on_the_results": {"notes_with_values_in_HSE06_unless_they_name_another_method": ["This Y_Si(-2) lies 0.03 eV above the lowest that was found at that charge. The level between the two charges' lowest states is at 5.01 eV from the valence band's edge.", "Y_Si(-2) is never the lowest charge (a negative U), by at least 0.42 eV: -1 and -3 are equal at 5.43 eV from the valence band's edge."]}, "run_times": ["HSE06 relaxation and search for lower electronic states in our DFT code, 3 runs (168 atoms): 21 to 31 s each on one H200.", "HSE06 in our DFT code: both charges' relaxations, the points of both curves, and the searches for lower electronic states (168 atoms): 160 s on one H200.", "HSE06 relaxation of the perfect supercell, and band edges in the primitive cell, in our DFT code (168 atoms): 27 s on one H200.", "HSE06 electron–phonon couplings with the band edges in our DFT code (168 atoms): 87 s on one H200.", "DD-r²SCAN in our DFT code: both charges' relaxations, the points of both curves, and the searches for lower electronic states (168 atoms): 223 s on one H200.", "DD-r²SCAN relaxation of the perfect supercell, and band edges in the primitive cell, in our DFT code (168 atoms): 17 s on one H200.", "HISS in our DFT code: both charges' relaxations, the points of both curves, and the searches for lower electronic states (168 atoms): 188 s on one H200.", "HISS relaxation of the perfect supercell, and band edges in the primitive cell, in our DFT code (168 atoms): 37 s on one H200.", "r²SCAN in our DFT code: both charges' relaxations, the points of both curves, and the searches for lower electronic states (168 atoms): 396 s on 32 vCPUs (AMD EPYC).", "r²SCAN relaxation of the perfect supercell, and band edges in the primitive cell, in our DFT code (168 atoms): 12 s on 32 vCPUs (AMD EPYC)."]}